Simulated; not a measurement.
{"formula": "Rb2CrCl4", "space_group": "I4/mmm", "property": "magnetic moments under pressure", "method": {"name": "r²SCAN+U+rVV10 (U = 1 eV on Cr), from cells of slightly less and more volume with the shape and atoms relaxed, at 0 K", "program": "dft", "known_error": "In our tests of r²SCAN on three strongly magnetic metals, the net moment's fall with pressure was within 12% of the measured one in two of them, but three times too small in YFe₂, and in 29 crystals whose d ln m/d ln V was 1 or more, another meta-GGA found no magnetic order in half, and typically differed by a factor of two in the rest."}, "notes": ["The remaining notes are on the crystal's structure and ground state.", "r²SCAN+U+rVV10 can choose the wrong magnetic order, or give one to a crystal that really has none."], "caution": "The crystal's structure or ground state is in some doubt; see the notes after the results.", "values": {"log_moment_slope_with_log_volume": 0.06, "hydrostatic_bulk_modulus_GPa": 26.2}, "structure": {"cell": {"a": 5.009, "c": 15.768}, "sites": [["Rb", "4e", 0, 0, 0.36], ["Cr", "2a", 0, 0, 0], ["Cl", "4c", 0, 0.5, 0], ["Cl", "4e", 0, 0, 0.1547]], "relaxed_in": "r²SCAN+U+rVV10 (U = 1 eV on Cr)", "starting_structure": "a calculated one from the Materials Project"}, "ground_state": {"method": "r²SCAN+U+rVV10", "program": "dft", "energy_above_hull_meV_per_atom": 11, "magnetic_order": "ferromagnetic", "kind_of_order_is_decided_in_this_method": false}, "notes_on_the_results": {"notes": ["With 2% less and more volume (steps of 0.02 in ln V), and the shape and atoms relaxed, in the same magnetic order, the pressure changes by +0.55 and −0.49 GPa, which is a bulk modulus of 26.2 GPa. Each 1% of volume changes a by 0.34% and c by 0.33%.", "The integral of the spin density's size, which is 0.61 μB per atom, changes by −0.12% when squeezed and by +0.12% when stretched, so d ln m/d ln V is 0.06. The net moment doesn't change.", "The remaining notes are on the crystal's structure and ground state.", "The crystal lies 11 meV per atom above another structure of this formula, one from the Materials Project in space group Cmce.", "The magnetic order is undecided, since the lowest states are too close to rank with confidence.", "The Cr ions lie on a symmetry axis and, by a rough count from the net moment, may have their d level partly filled, and no run started from a Jahn–Teller distortion that alternates from ion to ion. So r²SCAN+U+rVV10 could have missed a gap that needs such a distortion, or an order of the orbitals or charges.", "The crystal comes out as a metal with its U, which suits insulators: a U favours moments, and an order of charges or orbitals that would open a gap can be missed."]}, "run_times": {"this_property": ["r²SCAN+U+rVV10 relaxation in a fixed cell, 5 runs (7 atoms, 512 k-points, spin-polarised): from 11 s (1 step) to 24 s (4 steps) on 16 vCPUs (AMD EPYC), summing to 96 s."]}}